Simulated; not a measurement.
{"formula": "InHfIrO6", "space_group": "P4_2nm", "property": "altermagnetism and spin splitting", "method": {"name": "r²SCAN", "program": "dft", "known_error": "Its classing of a given order agreed with a second analysis for all 137 antiferromagnets in our tests, so it is as sure as the calculated order and structure."}, "notes": ["The values leave out spin–orbit coupling.", "The remaining notes are on the crystal's structure and ground state.", "The magnetic orders were compared without spin–orbit coupling, which is strong on Ir, and can change which is lowest.", "r²SCAN can choose the wrong magnetic order, or give one to a crystal that really has none."], "caution": "The crystal's structure or ground state is in some doubt; see the notes after the results.", "values": {"is_altermagnet": false, "largest_spin_moment_within_a_sphere_μB": 0.8, "best_other_order_less_best_altermagnet_meV_per_magnetic_atom": -22}, "structure": {"cell": {"a": 4.748, "c": 9.675}, "sites": [["In", "2a", 0, 0, 0], ["Hf", "2a", 0, 0, 0.334], ["Ir", "2a", 0, 0, 0.6665], ["O", "4c", 0.1851, 0.1851, 0.5052], ["O", "4c", 0.1928, 0.1928, 0.8207], ["O", "4c", 0.2137, 0.2137, 0.173]], "relaxed_in": "r²SCAN", "starting_structure": "a calculated one from the Alexandria database"}, "ground_state": {"method": "r²SCAN", "program": "dft", "energy_above_hull_meV_per_atom": 71, "magnetic_order": "antiferromagnetic"}, "notes_on_the_results": {"notes": ["In the calculated order, spins are opposed in all of the Ir–Ir pairs at 4.75 Å and in half at 5.89 Å. The real crystal's pattern can be another.", "It isn't an altermagnet, since a translation takes one spin's atoms to the other's, which makes the two spins' bands the same at every k-point. Of the orders that were searched, the best altermagnet lies 22 meV per Ir higher. That compares the best order of each sort on the structure and k-points of the search's rougher runs, and so leaves out what each gains by relaxing.", "The remaining notes are on the crystal's structure and ground state.", "Without a U, the gap in r²SCAN of a compound with moments on an open d shell can be several times too narrow.", "By the formula's charges, its Ir has four 5d electrons, and in an octahedron spin–orbit coupling usually leaves such an ion with no moment (J = 0). So the real crystal may well have no moments on Ir, and no order of them. In our tests K₂OsBr₆ and Ba₂YIrO₆ kept their moments even with the coupling, though both are really non-magnetic (Warzanowski et al., doi:10.1103/PhysRevB.108.125120, 2023; and Hammerath et al., arXiv:1707.06027, 2017)."]}}